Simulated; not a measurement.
{"formula": "CuSn2SeS3", "space_group": "R-3m", "property": "relaxed structure and formation energy", "method": {"name": "r²SCAN", "program": "dft", "known_error": "On compounds other than oxides and halides in our tests, it missed measured formation enthalpies by 0.06 eV per atom and volumes by 1.6% on average. Its competing phases and elements may have used any of our builds. Put on one zero, their energies agreed within 0.13 meV per atom in nine of ten, but about one magnetic run in fifty ended in another state."}, "notes": ["DFT took every step of the relaxation. No distortion of lower symmetry was looked for, except any that an order of spins or orbitals brings, so the crystal may be unstable against one.", "The values with spin–orbit coupling rest on a further run, with no atom moved. All the others leave it out.", "The hull is built from a list of measured and predicted phases of these elements, in the same method. Most of those were relaxed by a learned potential and then loosely by DFT, which in a few left the potential's cell as it was.", "In our tests the cohesive energies of 22 transition metals missed by 0.4 eV per atom on average, and a compound carries its elements' errors in proportion.", "The states at the Fermi level are averaged over about 0.1 eV.", "A label such as Sn1 counts that element's sites, in the structure's order.", "The formation energy is relative to fcc Cu, grey Sn, trigonal Se and orthorhombic S₈.", "Our list of phases has no other structure of this formula, so none was compared."], "caution": "Some of these results are doubtful; see the notes after them.", "structure": {"cell": {"a": 7.579, "c": 18.628}, "sites": [["Cu", "6c", 0, 0, 0.3924], ["Sn", "3a", 0, 0, 0], ["Sn", "9d", 0.5, 0, 0.5], ["Se", "6c", 0, 0, 0.2554], ["S", "18h", 0.1649, 0.8351, 0.0863]], "relaxed_in": "r²SCAN", "before_relaxation": {"source": "a calculated one from the Alexandria database", "space_group": "R-3m", "cell": {"a": 7.656, "c": 18.854}, "sites": [["Cu", "6c", 0, 0, 0.3943], ["Sn", "3a", 0, 0, 0], ["Sn", "9d", 0.5, 0, 0.5], ["Se", "6c", 0, 0, 0.2554], ["S", "18h", 0.1653, 0.8347, 0.0873]]}}, "values": {"formation_energy_eV_per_atom": -0.408, "energy_above_hull_meV_per_atom": 50, "cohesive_energy_eV_per_atom": 3.52, "band_gap_eV": 0.0, "states_at_fermi_level_per_eV_per_atom": 0.39, "unenhanced_sommerfeld_coefficient_mJ_per_K2_per_mol_of_atoms": 0.92, "density_g_per_cm3": 5.12, "volume_Å3_per_atom": 22.07, "magnetic_order": "none", "formation_energy_with_spin_orbit_eV_per_atom": -0.402, "band_gap_with_spin_orbit_eV": 0.0, "states_at_fermi_level_with_spin_orbit_per_eV_per_atom": 0.39, "dimensions_of_bonding": 3, "is_polar": false, "nearest_neighbours_Å": {"Cu–S": 2.27, "Cu–Se": 2.55, "Sn–S": 2.64}, "neighbours": {"Cu": "3 S at 2.27 Å and 1 Se at 2.55 Å [CuS₃Se tetrahedron, angles 103 to 115°]", "Sn1": "6 S at 2.70 Å [SnS₆ octahedron]", "Sn2": "4 S at 2.64 Å and 2 Se at 2.74 Å [SnS₄Se₂ octahedron]", "Se": "1 Cu at 2.55 Å and 3 Sn at 2.74 Å", "S": "1 Cu at 2.27 Å and 3 Sn (2 at 2.64 and 1 at 2.70 Å)"}, "shortest_distances_of_other_pairs_Å": {"Sn–Sn": 3.79}, "lowest_mixture_of_other_formulas": [{"formula": "Cu3SnS4", "space_group": "I-42m", "share_of_atoms": 0.381, "formation_energy_eV_per_atom": -0.435, "structure_is_from": "Alexandria"}, {"formula": "SnS2", "space_group": "P-3m1", "share_of_atoms": 0.357, "formation_energy_eV_per_atom": -0.492, "structure_is_from": "the Materials Project"}, {"formula": "SnSe", "space_group": "Pnma", "share_of_atoms": 0.191, "formation_energy_eV_per_atom": -0.455, "structure_is_from": "the Materials Project"}, {"formula": "SnSe2", "space_group": "P-3m1", "share_of_atoms": 0.071, "formation_energy_eV_per_atom": -0.426, "structure_is_from": "the Materials Project"}], "energy_above_that_mixture_meV_per_atom": 50, "lower_form_from_a_second_start": {"space_group": "R-3m", "cell": {"a": 7.509, "c": 20.833}, "sites": [["Cu", "6c", 0, 0, 0.4347], ["Sn", "3a", 0, 0, 0], ["Sn", "9d", 0.5, 0, 0.5], ["Se", "6c", 0, 0, 0.2445], ["S", "18h", 0.1625, 0.8375, 0.0966]]}}, "notes_on_the_results": {"notes": ["Through its 1 Se and 3 S, Cu shares corners with 12 Sn. Through its 6 S, Sn1 shares edges with 6 Sn, and corners with 6 Cu. Through its 2 Se and 4 S, Sn2 shares edges with 6 Sn, and corners with 6 Cu.", "Started from a learned potential's guess instead, DFT relaxes the crystal into another form, with space group R-3m and 24.22 Å³ per atom, which is 25 meV per atom lower, and which the energy above the hull doesn't count.", "Neighbours in that form: Cu has 3 S at 2.22 Å and 1 Cu at 2.72 Å [CuS₃ trigonal plane]. Sn1 has 6 S at 2.92 Å [SnS₆ octahedron, angles 78 to 102°]. Sn2 has 4 S at 2.59 Å and 2 Se at 2.71 Å [SnS₄Se₂ octahedron]. Se has 3 Sn at 2.71 Å. S has 1 Cu at 2.22 Å and 3 Sn (2 at 2.59 and 1 at 2.92 Å). The shortest Sn–Sn distance is 3.75 Å and Cu–Sn 3.99 Å.", "The other values and the later notes are of the crystal, and not of that form.", "No lower state came from starting with parallel spins."]}, "run_times": {"relaxation_and_ground_state": ["The learned potential PET-MAD, first guess at the structure, which DFT may not use (14 atoms): 15 s on 4 vCPUs (Intel Xeon).", "r²SCAN single point, 6 runs (14 atoms): from 11 s (5×5×5 k-mesh, light settings) to 24 s (5×5×5 k-mesh, spin-polarised, light settings) on 4 vCPUs (AMD EPYC), summing to 1.8 min.", "r²SCAN single point (14 atoms, 7×7×7 k-mesh): 11 s on 16 vCPUs (AMD EPYC).", "r²SCAN relaxation, 5 runs (14 atoms): from 8 s (4×4×4 k-mesh, 5 steps) to 16 s (5×5×5 k-mesh, 8 steps) on 16 vCPUs (AMD EPYC), summing to 56 s.", "r²SCAN single point with band energies (14 atoms, 196 k-points, bands at 101 k-points): 15 s on 16 vCPUs (AMD EPYC).", "r²SCAN single point with density of states (14 atoms, 4×4×4 k-mesh, 8×8×8 k-mesh for the density of states): 9 s on 16 vCPUs (AMD EPYC).", "r²SCAN+SOC single point with density of states (14 atoms, 4×4×4 k-mesh, 8×8×8 k-mesh for the density of states): 33 s on 16 vCPUs (AMD EPYC).", "Together these used 41 vCPU-minutes."]}}